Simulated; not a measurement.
{"formula": "La3As2O7Cl", "space_group": "P4_2/mnm", "property": "electric field gradients and quadrupole couplings", "method": {"name": "r²SCAN", "program": "dft", "known_error": "In our tests on 74 crystals, 83 quadrupole couplings of various elements lay typically 10% from the measured ones, and within 25% four times in five, though small ones can be far off."}, "notes": ["The gradients are for atoms at rest. Vzz is the tensor's principal value of largest size. A coupling is the size of eQVzz/h, for the isotope's tabulated quadrupole moment Q (Stone, IAEA, INDC(NDS)-0833, 2021). A site's number counts its element's sites in the structure's order.", "The remaining notes are on the crystal's structure and ground state.", "The gap in r²SCAN is typically 20 to 30% too narrow, by our tests."], "structure": {"cell": {"a": 13.055, "c": 5.583}, "sites": [["La", "4f", 0.2326, 0.2326, 0], ["La", "8i", 0.051, 0.6369, 0], ["As", "8i", 0.2894, 0.5213, 0], ["O", "4d", 0, 0.5, 0.25], ["O", "8i", 0.2079, 0.4142, 0], ["O", "16k", 0.0862, 0.2769, 0.2633], ["Cl", "4g", 0.1674, 0.8326, 0]], "relaxed_in": "r²SCAN", "starting_structure": "a calculated one from the Materials Project"}, "values": {"sites": {"La1": {"Vzz_1e21_V_per_m2": -31.1, "asymmetry": 0.05, "isotope": "139La", "quadrupole_coupling_size_MHz": 155, "highest_NQR_line_MHz": 33.2}, "La2": {"Vzz_1e21_V_per_m2": 2.44, "asymmetry": 0.74, "isotope": "139La", "quadrupole_coupling_size_MHz": 12.2, "highest_NQR_line_MHz": 2.46}, "As": {"Vzz_1e21_V_per_m2": -28.1, "asymmetry": 0.13, "isotope": "75As", "quadrupole_coupling_size_MHz": 212, "highest_NQR_line_MHz": 106}, "O1": {"Vzz_1e21_V_per_m2": -0.94, "asymmetry": 0.0, "isotope": "17O", "quadrupole_coupling_size_MHz": 0.583, "highest_NQR_line_MHz": 0.175}, "O2": {"Vzz_1e21_V_per_m2": 8.16, "asymmetry": 0.29, "isotope": "17O", "quadrupole_coupling_size_MHz": 5.05, "highest_NQR_line_MHz": 1.49}, "O3": {"Vzz_1e21_V_per_m2": 7.57, "asymmetry": 0.12, "isotope": "17O", "quadrupole_coupling_size_MHz": 4.68, "highest_NQR_line_MHz": 1.4}, "Cl": {"Vzz_1e21_V_per_m2": 1.71, "asymmetry": 0.32, "Vzz_axis": "at right angles to c", "isotope": "35Cl", "quadrupole_coupling_size_MHz": 3.37, "highest_NQR_line_MHz": 1.72}}}, "ground_state": {"method": "r²SCAN", "program": "dft", "energy_above_hull_meV_per_atom": 0, "magnetic_order": "none"}, "notes_on_the_results": {"notes": ["By Löwdin's projections, Cl's p orbital along the axis of Vzz holds 1.79 electrons, and the two across it 1.86 each on average. These counts move charge from anions to cations, so they compare only between sites with like neighbours, and to about 0.03 electron. In our tests an imbalance of under 0.2 electron followed the gradient poorly."]}, "run_times": {"this_property": ["r²SCAN single point with electric field gradients (52 atoms, 63 k-points): 41 s on 16 vCPUs (AMD EPYC).", "r²SCAN single point (52 atoms, 63 k-points): 51 s on 16 vCPUs (AMD EPYC).", "Together these used 25 vCPU-minutes."]}}